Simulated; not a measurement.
{"material": "amorphous Si₃N₄", "defect": "Ga in place of Si", "method": "These results are calculated by density functional theory, in the hybrid HSE06 unless a key names another functional. The film is modelled by 6 periodic cells, with no surface, which were chosen from 32 for a low energy, a wide gap and few dangling bonds. First learned NEP potentials quenched them from the melt at about 20 K/ps and a chosen density, with springs against gas molecules, and the learned PET-MAD-S 1.6 annealed those. r²SCAN then aged each by keeping whichever of over 100 local disturbances lowered it, and r²SCAN+rVV10 relaxed it to zero stress. Plain r²SCAN then relaxed its atoms once more. Each site is a random Si atom of a cell. The film only relaxes about the defect, and isn't melted or annealed with it, so an impurity that was there during growth may be bonded otherwise. Our plane-wave PAW DFT code relaxed each charge at fixed volume and spin, first in r²SCAN (500 eV) from distorted starts and from the neighbouring charges' structures, and then in HSE06 (450 eV) from the best of those, at Γ. Spin–orbit coupling and zero-point motion are left out. Charged cells have Kumagai and Oba's correction, and vertical levels that of Gake et al., both in our own code, with the film's dielectric constants from perturbation theory in r²SCAN, at Γ in one to three of its cells. A carrier that is trapped away from the defect gets a point charge of its own, even in a neutral cell. Where such a neutral has one pair and no spin, the defect's point charge is shifted by the dipole of the ions' moves. With a distant carrier the correction is rough, and can be off by more than the error stated below.", "known_error": "In our tests, mostly on vacancies, H and main-group guests in oxides and nitrides, a site's thermodynamic level in HSE06 moved by 0.05 eV in VASP at the same structures (root mean square), by 0.2 in a cell four times as large, and by 0.2 with 60% more starts, which moved a mean of six sites by 0.1. Most hardly moved, and a few by 1 eV or more. Those starts moved HSE06's vertical levels by 0.4 eV, and formation energies in both HSE06 and r²SCAN by 0.2, apart from two sites in Si₃N₄. Where we compared them, HSE06's gaps of such cells lay from about 1.5 eV under measured ones (SiO₂ and AlN) to about 1 over (Nb₂O₅), so whether a level near an edge is in a real film's gap isn't settled.", "check_against_measurements": "We found no measured level of an identified defect in an amorphous nitride. In HSE06, eleven vertical levels in amorphous oxides were 0.9 eV from measured absorption, photoemission and detrapping energies (root mean square), which misses our bar of 0.6, though an absorption also has the attraction that these leave out. The error in a change was 1.2 eV, against 2.1 for predicting none. HSE06's thermodynamic levels in two silicate glasses failed against redox potentials in melts: under 80% of pairs were in order, and changes were worse than predicting none. A melt compensates each charge and these cells don't, and the errors follow the defect's charge, by about 1 eV for each unit.", "definitions": "A level is the Fermi level at which two relaxed charges are equal in energy, whatever barrier lies between them. A vertical level keeps the atoms of its first charge, and has no attraction between electron and hole. Each method's edges are its own highest filled and lowest empty levels of the same cell with nothing added. They can be tail states, and they and the film's own traps can lie on the miscoordinated atoms that a fast quench leaves. U is the level at which a charge gains an electron less that at which it loses one. It is given only at sites where every carrier is on or beside the defect, and the spin on the Ga changes in both steps with no bond between anions made or broken, so its mean needn't be the difference of the mean levels. A carrier counts as spread if under about half of it lies in a sphere of 15 atoms' volume. So small a cell can't hold a shallow, hydrogen-like state. A state with no unpaired electron is spin-restricted. Each method has its own state of each charge, which is the lowest that it found before any correction, except that one with a spread carrier has to be 0.7 eV lower to count, and one with a carrier trapped elsewhere 0.5 eV. Charges that weren't tried can be lower, as the film itself can trap further carriers. A bond is any contact within 0.45 Å of the covalent radii's sum that no third atom bridges at over 80°. But two cations, or two anions, that have two N or O neighbours in common count as bonded only if they share a filled orbital near the gap. Formation energies have the Fermi level at the method's own valence edge, and exchange atoms with α-Ga and Si. They leave out what the glass itself gained, where undoing the defect shows a gain. If the Ga held all the change, its formal valence would be the charge plus 4. An atom's spin or share is that in its Voronoi cell. Where a state lists contacts between the film's cations, two that have an N or O neighbour in common appear only if they share a filled orbital near the gap. A real bond can be missing from that list.", "charges_tried": ["0", "−1", "−2", "−3"], "site": "1 of 6", "place_angstrom": [4.66, 10.0, 5.84], "bonds_of_the_Si_that_was_there_in_r2scan": "N at 1.64, N at 1.70, N at 1.74, N at 1.75 Å", "the_host_cells_atoms_by_number_of_bonds_in_r2scan": {"N": {"2": 2, "3": 59, "4": 3}, "Si": {"4": 47, "5": 1}}, "structure_before_relaxing_made_from_the_r2scan_host": {"lattice_angstrom": [[10.575, -0.064, 0.261], [-0.064, 10.598, 0.263], [0.263, 0.264, 11.013]], "positions_angstrom": {"N1": [5.86, 10.84, 11.1], "N2": [1.04, 10.21, 10.11], "N3": [1.37, 6.85, 0.72], "N4": [6.43, 2.37, 1.78], "N5": [6.8, 9.66, 8.43], "N6": [8.39, 6.2, 10.45], "N7": [9.11, 1.7, 3.11], "N8": [3.41, 5.21, 10.64], "N9": [2.42, 2.71, 6.55], "N10": [6.67, 8.37, 11.04], "N11": [2.14, 8.82, 8.37], "N12": [4.31, 4.57, 7.54], "N13": [10.57, 7.93, 3.21], "N14": [2.46, 6.14, 8.75], "N15": [5.8, 4.85, 0.33], "N16": [7.61, 4.13, 3.67], "N17": [10.26, 10.36, 1.89], "N18": [6.0, 1.8, 7.98], "N19": [4.03, 0.7, 6.29], "N20": [7.78, 2.88, 6.27], "N21": [1.61, 2.52, 3.01], "N22": [7.38, 2.46, 10.07], "N23": [0.66, 5.0, 5.82], "N24": [8.38, 9.47, 3.97], "N25": [6.26, 0.21, 5.34], "N26": [8.85, 6.24, 7.53], "N27": [10.48, 2.3, 5.57], "N28": [8.78, 1.52, 8.12], "N29": [8.35, 6.68, 4.36], "N30": [3.2, 0.76, 8.81], "N31": [2.04, 1.33, 0.42], "N32": [7.31, 10.53, 1.84], "N33": [10.16, 8.44, 5.83], "N34": [1.06, 0.19, 6.83], "N35": [1.49, 5.61, 3.24], "N36": [4.04, 6.52, 1.69], "N37": [0.43, 5.0, 10.42], "N38": [5.37, 7.15, 4.33], "N39": [10.44, 2.09, 10.45], "N40": [3.53, 3.65, 1.97], "N41": [6.86, 6.54, 2.11], "N42": [10.54, 3.8, 8.13], "N43": [7.3, 8.27, 6.18], "N44": [0.49, 6.99, 7.58], "N45": [6.46, 5.39, 5.93], "N46": [9.54, 5.72, 2.01], "N47": [3.12, 4.54, 4.73], "N48": [3.68, 8.89, 10.78], "N49": [2.29, 3.32, 9.22], "N50": [8.63, 10.54, 10.34], "N51": [7.07, 4.43, 8.45], "N52": [9.64, 9.11, 8.41], "N53": [4.94, 8.86, 2.1], "N54": [4.69, 2.59, 10.42], "N55": [8.99, 0.14, 5.95], "N56": [4.15, 0.78, 2.23], "N57": [5.3, 2.98, 5.49], "N58": [2.66, 7.0, 5.89], "N59": [3.76, 9.32, 4.57], "N60": [6.28, 6.78, 8.38], "N61": [2.3, 9.06, 2.24], "N62": [4.75, 8.52, 6.75], "N63": [8.3, 3.71, 0.99], "N64": [0.56, 10.64, 4.13], "Si65": [5.8, 1.62, 9.67], "Si66": [0.72, 9.53, 2.73], "Si67": [7.63, 9.87, 5.49], "Si68": [2.42, 4.09, 3.21], "Si69": [3.72, 9.75, 2.94], "Si70": [4.95, 8.96, 0.35], "Si71": [2.12, 7.3, 7.59], "Si72": [2.7, 9.78, 9.67], "Si73": [0.77, 0.85, 11.01], "Si74": [4.17, 4.9, 0.93], "Si75": [7.39, 2.81, 8.03], "Si76": [10.58, 10.13, 5.98], "Si77": [6.89, 6.89, 5.23], "Si78": [8.92, 1.62, 9.87], "Si79": [9.34, 8.07, 4.35], "Si80": [0.84, 3.38, 6.35], "Si81": [9.26, 5.02, 0.46], "Si82": [5.87, 5.29, 7.54], "Si83": [10.4, 5.42, 7.49], "Si84": [5.35, 7.23, 2.63], "Si85": [7.79, 5.95, 8.82], "Si86": [7.97, 2.89, 2.5], "Si87": [0.63, 3.56, 9.45], "Si88": [6.81, 3.87, 5.22], "Si89": [6.26, 8.34, 7.6], "Si90": [1.91, 5.74, 4.95], "Si91": [9.7, 7.76, 7.34], "Si92": [5.56, 1.5, 6.33], "Si93": [8.32, 10.19, 8.65], "Si94": [6.71, 3.36, 0.37], "Si95": [8.81, 0.06, 2.5], "Si96": [3.34, 4.7, 8.97], "Si97": [7.46, 9.94, 11.36], "Si98": [8.1, 5.7, 3.0], "Si99": [3.16, 2.06, 9.98], "Si100": [0.45, 6.52, 2.19], "Si101": [6.74, 6.39, 0.4], "Si102": [1.89, 6.0, 10.43], "Si103": [9.05, 1.78, 6.37], "Si104": [2.88, 2.01, 1.82], "Si105": [3.81, 3.69, 6.05], "Si106": [0.2, 1.76, 3.68], "Si107": [2.61, 1.06, 7.12], "Si108": [0.65, 9.73, 8.48], "Si109": [2.79, 7.73, 1.17], "Si110": [4.08, 7.78, 5.33], "Si111": [5.81, 0.81, 1.54], "Ga112": [4.66, 10.0, 5.84]}}, "gap_in_hse06_ev": 4.44, "gap_in_r2scan_ev": 3.48, "levels": [{"charges": "0/−1", "above_valence_edge_in_hse06_ev": 0.49, "below_conduction_edge_in_hse06_ev": 3.94, "above_valence_edge_in_r2scan_ev": 0.2, "notes_on_hse06": ["Here the spin changes on the atoms beside the Ga, and hardly on the Ga itself."]}, {"charges": "−1/−2", "above_valence_edge_in_hse06_ev": 3.4, "below_conduction_edge_in_hse06_ev": 1.04, "above_valence_edge_in_r2scan_ev": 2.55, "notes_on_hse06": ["Here a carrier lies mainly on the film's atoms beyond the defect's first neighbours at charge −2, in a trap that the film has anyway or that the defect made."]}, {"charges": "−2/−3", "above_valence_edge_in_hse06_ev": null, "below_conduction_edge_in_hse06_ev": null, "notes_on_hse06": ["Here there is no value, as our model of point charges can't reliably place the carriers of charge −3."]}, {"charges": "−1/−3", "above_valence_edge_in_hse06_ev": null, "below_conduction_edge_in_hse06_ev": null, "notes_on_hse06": ["Here there is no value, as our model of point charges can't reliably place the carriers of charge −3."]}], "vertical_levels": [{"from_charge": "0", "to_charge": "−1", "above_valence_edge_in_hse06_ev": 1.53, "below_conduction_edge_in_hse06_ev": 2.91}], "states_in_hse06": [{"charge": "0", "unpaired_electrons": 1, "carriers": "on or beside the defect", "lowest_of_the_charges_tried_at_fermi_levels": "unknown, as one charge has no reliable energy", "formation_energy_in_r2scan_ev": 4.1, "bonds_of_the_added_Ga": "N at 1.84, N at 1.85, N at 1.88, N at 1.92 Å", "atoms_with_most_spin": [{"atom": "N19", "spin": 0.7, "from_the_added_atom_angstrom": 1.8, "bonds": "Si at 1.70, Si at 1.81, Ga at 1.85 Å"}, {"atom": "N30", "spin": 0.14, "from_the_added_atom_angstrom": 3.9, "bonds": "Si at 1.76, Si at 1.78, Si at 1.80 Å"}], "other_minima": [{"uncorrected_energy_over_this_in_hse06_ev": -0.25, "unpaired_electrons": 1, "carriers": "some trapped elsewhere in the film"}, {"uncorrected_energy_over_this_in_hse06_ev": 0.39, "unpaired_electrons": 1}], "unpaired_electrons_tried_in_either_method": [1], "starts": {"HSE06": 3, "r²SCAN": 9}, "largest_force_ev_per_angstrom": 0.033, "relaxed_positions_of_atoms_that_moved_over_0.15_angstrom": {"N19": [4.09, 0.85, 6.45], "N25": [6.39, 0.36, 5.32], "N59": [3.62, 9.25, 4.53], "N62": [4.7, 8.36, 6.82], "Si92": [5.73, 1.59, 6.34]}}, {"charge": "−1", "unpaired_electrons": 0, "lowest_of_the_charges_tried_at_fermi_levels": "unknown, as one charge has no reliable energy", "formation_energy_in_r2scan_ev": 4.3, "correction_included_in_hse06_ev": 0.17, "bonds_of_the_added_Ga": "N at 1.79, N at 1.85, N at 1.91, N at 1.95 Å", "unpaired_electrons_tried_in_either_method": [0], "starts": {"HSE06": 1, "r²SCAN": 7}, "largest_force_ev_per_angstrom": 0.007, "relaxed_positions_of_atoms_that_moved_over_0.15_angstrom": {"N25": [6.38, 0.35, 5.31], "N59": [3.61, 9.18, 4.49], "N62": [4.72, 8.33, 6.8]}}, {"charge": "−2", "unpaired_electrons": 1, "carriers": "some trapped elsewhere in the film", "lowest_of_the_charges_tried_at_fermi_levels": "unknown, as one charge has no reliable energy", "formation_energy_in_r2scan_ev": 6.85, "correction_included_in_hse06_ev": 0.62, "bonds_of_the_added_Ga": "N at 1.79, N at 1.85, N at 1.91, N at 1.95 Å", "atoms_with_most_spin": [{"atom": "Si97", "spin": 0.64, "from_the_added_atom_angstrom": 6.0, "bonds": "N at 1.71, N at 1.78, N at 1.81 Å"}], "other_minima": [{"uncorrected_energy_over_this_in_hse06_ev": 0.56, "unpaired_electrons": 1}], "unpaired_electrons_tried_in_either_method": [1], "starts": {"HSE06": 2, "r²SCAN": 17}, "largest_force_ev_per_angstrom": 0.019, "relaxed_positions_of_atoms_that_moved_over_0.15_angstrom": {"N1": [5.64, 11.01, 11.09], "N25": [6.39, 0.35, 5.3], "N54": [4.64, 2.79, 10.22], "N59": [3.61, 9.18, 4.46], "N62": [4.7, 8.32, 6.78], "Si70": [5.05, 9.08, 0.28], "Si97": [7.97, 9.51, 11.62]}}, {"charge": "−3", "unpaired_electrons": 0, "carriers": "some trapped elsewhere in the film", "lowest_of_the_charges_tried_at_fermi_levels": "unknown, as one charge has no reliable energy", "bonds_of_the_added_Ga": "N at 1.80, N at 1.85, N at 1.91, N at 1.96 Å", "trapped_pairs": [{"what": "a pair of electrons", "mainly_on": [{"atom": "Si97", "share": 0.53, "from_the_added_atom_angstrom": 6.1, "bonds": "N at 1.80, N at 1.93, N at 1.95 Å"}]}], "unpaired_electrons_tried_in_either_method": [0, 2], "starts": {"HSE06": 1, "r²SCAN": 20}, "largest_force_ev_per_angstrom": 0.018, "relaxed_positions_of_atoms_that_moved_over_0.15_angstrom": {"N1": [5.59, 11.06, 11.09], "N25": [6.39, 0.35, 5.31], "N54": [4.6, 2.87, 10.11], "N59": [3.61, 9.18, 4.46], "N62": [4.69, 8.32, 6.78], "Si70": [5.1, 9.1, 0.27], "Si93": [8.25, 10.13, 8.77], "Si96": [3.42, 4.58, 9.06], "Si97": [8.2, 9.32, 11.71]}}]}